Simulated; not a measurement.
{"formula": "MgS", "space_group": "Fm-3m", "property": "relaxed structure and ground state", "method": {"name": "r²SCAN0", "program": "dft", "in_general": "The crystal is relaxed with density functional theory in a plane-wave PAW code, using r²SCAN0, a hybrid of r²SCAN with a quarter of exact exchange, with spin. DFT starts from a learned potential's guess (PET-MAD or PET-OMat) where that lies near the starting structure, and from the starting structure too where the guess goes far. A few collinear magnetic orders are tried wherever a moment survives, and the relaxation keeps the starting symmetry unless such an order lowers it. All this is at 0 K, for perfectly ordered crystals, without zero-point energy, spin–orbit coupling, a Hubbard U or long-range dispersion forces. Here r²SCAN relaxes each crystal first and searches its magnetic orders. r²SCAN0 then relaxes it again on a coarser k-mesh, and its energy is corrected to the usual mesh by the change that r²SCAN shows between the two. In HSE06, where we tested it, that leaves an error of about 2 meV per atom in an insulator, and up to 20 in a metal. Where both functionals give a crystal no moments and a gap of over 0.15 eV, and r²SCAN shows that the coarser mesh displaces its structure, that is corrected in the same way."}, "values": {"volume_Å3_per_atom": 17.46, "density_g_per_cm3": 2.68, "formation_energy_eV_per_atom": -1.748, "band_gap_eV": 4.98, "least_direct_gap_eV": 6.17, "magnetic_order": "none"}, "structure": {"cell": {"a": 5.189}, "sites": [["Mg", "4a", 0, 0, 0], ["S", "4b", 0.5, 0.5, 0.5]], "relaxed_in": "r²SCAN0", "starting_structure": "a measured one from the Crystallography Open Database", "before_relaxation": {"space_group": "Fm-3m", "cell": {"a": 5.203}, "sites": [["Mg", "4a", 0, 0, 0], ["S", "4b", 0.5, 0.5, 0.5]]}}, "measured": ["Measured at an unlisted temperature: a = 5.203 Å (Wyckoff, Crystal Structures, volume 1, 1963; COD 9008672). The relaxed volume is 0.8% smaller."], "notes_on_the_results": {"notes": ["Relaxed MgS: space group Fm-3m, 2 atoms in the primitive cell, 17.46 Å³ per atom, 2.68 g/cm³", "Neighbours: Mg has 6 S at 2.59 Å [MgS₆ octahedron]. S has 6 Mg at 2.59 Å. The shortest Mg–Mg distance is 3.67 Å.", "Formation energy: −1.748 eV per atom, from hcp Mg (space group P6_3/mmc) and orthorhombic S₈ (space group Fddd).", "Magnetism: no moments.", "r²SCAN had relaxed the crystal to 17.62 Å³ per atom.", "Band gap (r²SCAN0): 4.98 eV, indirect, from Γ to X. The least direct gap is 6.17 eV, at Γ. On this structure r²SCAN's gap is 3.48 eV, and its least direct gap is 4.71 eV."]}, "run_times": {"this_calculation": ["r²SCAN single point, 4 runs (2 atoms): from 1 s (10×10×10 k-mesh) to 2 s (1,024 k-points) on 4 vCPUs, summing to 6 s.", "r²SCAN relaxation (2 atoms, 6×6×6 k-mesh, 3 steps): 2 s on 4 vCPUs (Intel Xeon).", "r²SCAN0 relaxation (2 atoms, 5×5×5 k-mesh, 3 steps): 6 s on 16 vCPUs (Intel Xeon).", "r²SCAN single point with band energies, 3 runs (2 atoms, 6×6×6 k-mesh): from 1 s (bands at 68 k-points) to 2 s (bands at 18 k-points) on 4 vCPUs (AMD EPYC), summing to 4 s.", "r²SCAN0 single point with band energies (2 atoms, 5×5×5 k-mesh, bands at 3 k-points): 25 s on 16 vCPUs (Intel Xeon).", "Together these used 9.1 vCPU-minutes."]}}